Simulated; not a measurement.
{"formula": "TiNiSn", "space_group": "F-43m", "property": "sound speeds, the Debye temperature, and rough estimates of the thermal conductivity", "method": {"name": "Christoffel's equation for sound, starting from the crystal as relaxed in vdW-DF2", "program": "VASP 6.6.1", "run_in": "vdW-DF2", "by_quantity": ["Debye temperature, longitudinal speed of sound, transverse speed of sound: vdW-DF2, from the elastic constants"], "in_general": "The elastic constants, from strained cells in the ground state's own method, give the speeds and the Debye temperature. Cahill's model gives the conductivity of a glass, and Slack's formula a rough one for the crystal, with no scattering calculated and the anharmonicity guessed from Poisson's ratio. In our test on 51 measured crystals, with r²SCAN's elastic constants, Slack's was typically off by a factor of 2.6, either way. The ground state's own program gives the stresses. Our own scripts fit the elastic constants to them, and apply the published formulas."}, "values": {"longitudinal_sound_speed_of_a_polycrystal_in_km/s": 5.12, "shear_sound_speed_of_a_polycrystal_in_km/s": 2.84, "Debye_mean_of_the_sound_speeds_in_km/s": 3.17, "highest_sound_speed_in_any_direction_in_km/s": 5.13, "lowest_sound_speed_in_any_direction_in_km/s": 2.84, "acoustic_impedance_of_a_polycrystal_in_MRayl": 34.0, "Debye_temperature_from_the_elastic_constants_in_K": 355, "least_lattice_thermal_conductivity_at_300_K_by_Cahill's_model_in_W/(m_K)": 0.78, "lattice_thermal_conductivity_at_300_K_by_Slack's_formula_in_W/(m_K)": 16.8}, "structure": {"cell": {"a": 6.086}, "sites": [["Ti", "4a", 0, 0, 0], ["Ni", "4c", 0.25, 0.25, 0.25], ["Sn", "4b", 0.5, 0.5, 0.5]], "relaxed_in": "vdW-DF2", "starting_structure": "a calculated one from the Materials Project"}, "notes_on_the_results": {"notes": ["Sound, from the elastic constants by VASP's vdW-DF2: in a polycrystal 5.12 km/s lengthwise and 2.84 in shear, from a bulk modulus of 102 GPa, a shear modulus of 53.7 GPa and a density of 6.64 g/cm³. Its acoustic impedance is 34.0 MRayl.", "The three waves' speeds in km/s are 5.13, 2.84 and 2.84 along a. Over all directions they range from 2.84 to 5.13.", "Debye temperature: 355 K, from a mean speed of 3.17 km/s, which is over the single crystal's directions and weights the slowest waves most.", "Cahill's model gives 0.78 W/(m K) at 300 K for the conductivity that its lattice would have as a glass, which is roughly the least that it could have.", "Slack's formula gives 17 W/(m K) at 300 K, for 3 atoms in the primitive cell and a Grüneisen parameter of 1.64, which is only guessed from Poisson's ratio, 0.28. No scattering of phonons was calculated."]}, "run_times": {"this_calculation": ["The learned potential PET-OMat, finite-difference Hessian to precondition DFT's relaxation, 2 runs (3 atoms): 11 to 12 s each on 4 vCPUs (AMD EPYC).", "VASP, vdW-DF2 relaxation in a fixed cell for the elastic constants, 2 runs (3 atoms, 17×17×17 k-mesh, 2 steps): 5.8 to 6.2 min each on 16 vCPUs (AMD EPYC).", "Together these used 3.2 vCPU-hours."]}}